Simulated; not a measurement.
{"formula": "Cr2IrB2", "space_group": "Pnnm", "property": "surface energy and work function", "of": {"face": "(0 1 0)", "termination": "B, with Ir at 0.61 Å beneath it as cut"}, "method": {"name": "r²SCAN on a slab", "program": "dft", "known_error": "In our r²SCAN tests on four faces of Fe and Ni, work functions were 0.25 to 1.0 eV too low, and Fe's mean surface energy matched measurement; other magnets' are untested."}, "notes": ["The slab was started in the crystal's magnetic order, and no other was tried at the face.", "The surface stress is rough: in our test on one face of a metal, it went from 0.8 to 1.9 N/m with the mesh and the thickness.", "The moments are sizes, for each element's outermost atoms, however deep those lie. Each is within a sphere whose radius is about 0.4 of its atom's shortest bond, so a change in that bond at the face changes the value by that alone.", "The cut breaks 17.7 Cr–B (2.26 Å), 17.7 Cr–Ir (2.74 Å), 13.3 Cr–Cr (2.59 to 2.87 Å), 8.8 Ir–B (2.25 Å), 4.4 B–B (1.81 Å) and 4.4 Ir–Ir (2.64 Å) bonds per nm², for the two new faces together.", "The slab is bare and stoichiometric. A learned potential (PET-OMat) chose its cut and starting positions, from which r²SCAN relaxed it. A reconstruction may have been missed, and no other thickness was tried.", "The values leave out spin–orbit coupling.", "The remaining notes are on the crystal's structure and ground state.", "r²SCAN puts the magnetic metals Cr, Fe and Co too low in energy beside many of their compounds, so one that has been made can seem unstable, most of all where that element is among its competing phases.", "r²SCAN can give a metal moments that are too large, or that the real one lacks, and can choose the wrong order."], "structure": {"cell": {"a": 6.987, "b": 9.013, "c": 3.237}, "sites": [["Cr", "4g", 0.0759, 0.1308, 0], ["Cr", "4g", 0.3104, 0.87, 0], ["Ir", "4g", 0.1257, 0.6096, 0], ["B", "4g", 0.3797, 0.2618, 0], ["B", "4g", 0.3824, 0.4586, 0]], "relaxed_in": "r²SCAN", "starting_structure": "a calculated one from the Materials Project", "slab": {"atoms": 40, "thickness_A": 18.0, "surface_cell": {"a": 3.24, "b": 6.99, "gamma": 90.0}}}, "values": {"surface_energy_J_per_m2": 3.34, "work_function_eV": 5.25, "tensile_surface_stress_averaged_over_directions_N_per_m": 2.2, "outer_atoms_move_out_from_slab_middle_A": {"B": -0.16}, "moment_within_spheres_of_topmost_atoms_μB": {"Cr": 2.36}, "their_moment_within_spheres_in_the_crystal_μB": {"Cr": {"least": 1.75, "greatest": 2.4}}}, "ground_state": {"method": "r²SCAN", "program": "dft", "energy_above_hull_meV_per_atom": 20, "magnetic_order": "antiferromagnetic"}, "notes_on_the_results": {"notes": ["The remaining notes are on the crystal's structure and ground state.", "Another structure of this formula, one from the Materials Project in space group Cmcm, lies 18 meV per atom below the crystal."]}, "run_times": {"this_property": ["The learned potential PET-OMat, first guess at the structure, which DFT may not use (20 atoms): 11 s on 4 vCPUs (AMD EPYC).", "The learned potential PET-OMat, screening and relaxations of candidate slabs, 4 runs: from 65 s (at most 96 atoms, 1 face) to 3.1 min (at most 96 atoms, 9 faces) on 16 vCPUs (AMD EPYC), summing to 8.0 min.", "r²SCAN relaxation in a fixed cell, 4 runs (spin-polarised, cell with vacuum): from 2.0 min (40 atoms, 48 k-points, 6 steps) to 14 min (120 atoms, 16 k-points, 7 steps) on 16 vCPUs (AMD EPYC), summing to 21 min.", "r²SCAN single point, 7 runs (spin-polarised): from 74 s (20 atoms, 1,020 k-points) to 13 min (120 atoms, 30 k-points, cell with vacuum) on 16 vCPUs (AMD EPYC), summing to 26 min.", "Together these used 15 vCPU-hours.", "These runs were for 4 cuts of its faces together."]}}